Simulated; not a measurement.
{"formula": "Rb8H3Cl4F", "space_group": "R-3m", "property": "Bader charges", "method": {"name": "r²SCAN+rVV10, with Bader's analysis of the density", "program": "our DFT code", "known_error": "In our tests on over 100 crystals, our DFT code's and VASP's mean charges of an element differed by 0.01 e in the median, and by about 0.3 e at most, in perchlorates, where our DFT code's match a calculation with all the electrons."}, "notes": ["A Bader charge is not an oxidation state: in a salt it's usually smaller, and in an alloy it also counts how the atoms share the space.", "Our own script averages the atoms' charges, and gives any maximum of the density on a bond between two like atoms of a non-metal or metalloid to those atoms.", "The remaining notes are on the crystal's structure and ground state.", "The gap in r²SCAN+rVV10 is typically 20 to 30% too narrow, by our tests."], "values": {"mean_charges_e": {"Rb": 0.82, "H": -0.77, "Cl": -0.85, "F": -0.89}, "mean_basin_volumes_Å3": {"Rb": 29.7, "H": 21.6, "Cl": 38.3, "F": 20.9}}, "structure": {"cell": {"a": 8.746, "c": 21.643}, "sites": [["Rb", "6c", 0, 0, 0.2413], ["Rb", "18h", 0.1629, 0.8371, 0.5732], ["H", "9d", 0.5, 0, 0.5], ["Cl", "3a", 0, 0, 0], ["Cl", "9e", 0.5, 0, 0], ["F", "3b", 0, 0, 0.5]], "relaxed_in": "r²SCAN+rVV10", "starting_structure": "a calculated one from the Alexandria database"}, "ground_state": {"method": "r²SCAN+rVV10", "program": "our DFT code", "energy_above_hull_meV_per_atom": 21, "magnetic_order": "none"}, "run_times": {"this_property": ["Our DFT code, r²SCAN+rVV10 single point with Bader charges (16 atoms, 108 k-points): 14 s on 16 vCPUs (Intel Xeon)."]}}